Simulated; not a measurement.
{"what": "The passage of one Au atom through monolayer 1H-WSe₂ with no defect, at 2% biaxial tension.", "series": ["Metals through monolayer 1H-WSe₂ with no defect, at 2% biaxial tension (the metal changes)", "Au through monolayer 1H-WSe₂ with no defect, under biaxial tension (the strain changes)"], "method": "Plane-wave PAW DFT in our DFT code, with a smooth cutoff about 450 eV, Gaussian smearing of 0.01 eV, a dipole correction and a search for lower electronic states at each minimum and top. Structures, and every value that names no other method, are from r²SCAN+rVV10 on Γ alone, at its own lattice constant. The values of HSE06+rVV10, rev-vdW-DF2, RPBE are single points at those structures, and not their own minima or saddles. HSE06's rVV10 has our DFT code's own fitted damping. RPBE has no dispersion. Each value under energies includes the change that r²SCAN+rVV10 gave on a Γ-centred 3×3 k-mesh. The periodic cell is neutral, with one guest, and the sheet free-standing, with no substrate, metal film or field. Energies are static, with no zero-point or thermal terms, and with collinear spin and no spin–orbit coupling.", "search": "The learned potential PET-MAD-S 1.6 proposed the structures: it dropped the atom on up to ten spots of each face (or of one, where they're alike) and put it at 16 random places in the sheet, all within 2.5 Å of the cell's middle, and relaxed 9 ways through, of which 2 had their minima relaxed in DFT. The minima and tops given here were then relaxed in r²SCAN+rVV10, with every atom free and the cell fixed, the tops by a climbing elastic band. The atom was also dropped on any of the usual sites that those lacked in r²SCAN+rVV10 itself. The path is the lowest over all those hops, which may be joined through copies by symmetry. Hops that looked far lower than the highest weren't climbed. No path was tried on which the atom stays behind in place of one of the sheet's, so a lower route may exist. The landings and the path were chosen on the coarser k-mesh. In choosing the deepest minimum, one more within 0.15 eV of the lowest was also compared on the finer one.", "lab_check": "The barriers are unchecked, as we found no measured one for a metal's passage through a known opening. Against related measurements, mostly on supported sheets or bulk crystals, r²SCAN+rVV10 missed two of our marks. Taking a top under the free atom's energy plus 0.3 eV as passable, it gave 4 of 5 reported outcomes (3 of them inferred with DFT's help), but not the only one that was blocked, Au at bilayer silica. For K on graphene it gave a binding 46% (0.46 eV) stronger, and a height just over 7% lower, than those on graphite, against marks of 25% and 7%. It met our marks on 6 bond lengths in graphene's holes (1.2% off on average; 4 are EXAFS fits of N-doped carbon powders) and on adatoms' sites and magnetism (5 of 6 right, but not Co's site).", "known_errors": "The search can miss a lower path or minimum. A second one, with other random starts and twice the effort, moved 5 of 58 random cases' barriers by over 0.1 eV: one down by 0.4 eV (53%), and four up by 8 to 14%. Another learned potential led DFT to a barrier over 0.1 eV lower in 2 of 27 (by 4 to 5%), and to such a deeper minimum in 1 of 28 (by 7% of its binding). Cells about twice as large moved 10 barriers by 0.05 eV on average (1.5% of their mean, but 45% of the smallest), and their binding energies by up to 7%, though the cases that depend most on the k-mesh weren't among them. In 4 cases VASP, on the same structures, differed by up to 0.02 eV in the barrier (at most 8%) and up to 0.13 eV in the binding energy (29% of that one).", "definitions": "A minimum counts if the guest has pulled none of the sheet's atoms from its place, or else only where no other was found. A landing is the lowest such one that an atom dropped from that side relaxed into, which can lie within the sheet, or at which the proposed paths stopped at over 2.2 Å from the middle on that side, if the way from there has the same top. A barrier is the path's top over that landing, so it leaves out the energy to get away again afterwards. The binding energy is the free atom's and the empty sheet's, less that of the deepest minimum that counts, which needn't lie on the path. A height is over the sheet's middle plane, as that lies about the atom. The solid metal is fcc Au.", "empty_sheet": {"cell": "W27Se54", "unstrained_lattice_constant_A": 3.299, "faces_are_alike": true, "widest_straight_channel_radius_to_the_nuclei_A": 1.94, "cell_moment_muB": {"r²SCAN+rVV10": 0.0, "HSE06+rVV10": 0.0, "rev-vdW-DF2": 0.0, "RPBE": 0.0}, "highest_filled_and_lowest_empty_level_from_the_upper_vacuum_eV": {"r²SCAN+rVV10": [-5.44, -3.98], "HSE06+rVV10": [-5.65, -3.86]}}, "free_atom_moment_muB": {"r²SCAN+rVV10": 1.0, "HSE06+rVV10": 1.0, "rev-vdW-DF2": 1.0, "RPBE": 1.0}, "energies": {"barrier_from_above_eV": {"r²SCAN+rVV10": 2.91, "HSE06+rVV10": 2.66, "rev-vdW-DF2": 3.2, "RPBE": 3.84}, "binding_energy_eV": {"r²SCAN+rVV10": 0.96, "HSE06+rVV10": 0.82, "rev-vdW-DF2": 0.87, "RPBE": 0.26}, "top_over_the_free_atom_eV": {"r²SCAN+rVV10": 1.95, "HSE06+rVV10": 1.84, "rev-vdW-DF2": 2.33, "RPBE": 3.58}, "deepest_minimum_over_the_solid_metal_eV": {"r²SCAN+rVV10": 2.86}, "top_over_the_solid_metal_eV": {"r²SCAN+rVV10": 5.76}}, "agreement": {"barrier_from_above": "The 4 functionals span 1.18 eV (41% of r²SCAN+rVV10's value), and agree on the sign.", "binding_energy": "The 4 functionals span 0.70 eV (73% of r²SCAN+rVV10's value), and agree on the sign.", "top_over_the_free_atom": "The 4 functionals span 1.74 eV (89% of r²SCAN+rVV10's value), and agree on the sign."}, "rates": {"about": "log₁₀ of the passages a second of an atom at the upper landing, by Arrhenius's law with an assumed, and not calculated, attempt frequency of 10¹³ per second. It leaves out getting away on the far side, and the atom's leaving by easier ways.", "at_100_C": {"r²SCAN+rVV10": -26.3, "HSE06+rVV10": -22.9, "rev-vdW-DF2": -30.2, "RPBE": -38.9, "spread_in_decades": 15.9}, "at_400_C": {"r²SCAN+rVV10": -8.8, "HSE06+rVV10": -6.9, "rev-vdW-DF2": -11.0, "RPBE": -15.7, "spread_in_decades": 8.8}}, "landing_from_above": {"height_A": 3.72, "nearest_neighbours_A": {"Se": [2.82, 2.83, 2.87]}, "guest_hirshfeld_moment_muB": 0.56, "guest_bader_charge_e": -0.09, "largest_move_of_a_sheet_atom_A": 0.01, "cell_moment_muB": {"r²SCAN+rVV10": 1.0, "HSE06+rVV10": 1.0, "rev-vdW-DF2": 1.0, "RPBE": 1.0}, "highest_filled_and_lowest_empty_level_from_the_upper_vacuum_eV": {"r²SCAN+rVV10": [-5.05, -4.49], "HSE06+rVV10": [-5.08, -4.23]}}, "top_of_the_path": {"height_A": 0.0, "nearest_neighbours_A": {"Se": [2.57, 2.57, 2.69, 2.69], "W": [2.6, 2.63, 2.72]}, "guest_hirshfeld_moment_muB": 0.02, "guest_bader_charge_e": -0.25, "sheet_bonds_opened": ["Se–W from 2.54 to 4.38 Å", "Se–W from 2.54 to 4.38 Å"], "sheet_bonds_made": ["Se–W from 4.22 to 2.66 Å", "Se–W from 4.22 to 2.66 Å"], "largest_move_of_a_sheet_atom_A": 1.65, "cell_moment_muB": {"r²SCAN+rVV10": 1.0, "HSE06+rVV10": 1.0, "rev-vdW-DF2": 1.0, "RPBE": 1.0}, "highest_filled_and_lowest_empty_level_from_the_upper_vacuum_eV": {"r²SCAN+rVV10": [-4.91, -4.46], "HSE06+rVV10": [-5.21, -4.36]}, "energy_of_bending_the_sheet_alone_eV": 5.03}, "path": {"about": "From above to below, in r²SCAN+rVV10, without the finer mesh. Energies count from the landing from above, and the images' include the smearing's entropy.", "steps": [{"minimum_eV": 0.0, "height_A": 3.72, "nearest_neighbours_A": {"Se": [2.82, 2.83, 2.87]}}, {"hop": "climbed", "top_eV": 2.81, "images_height_A": [3.72, 3.78, 3.64, 2.95, 2.43, 1.8, 1.39, 1.19, 0.83], "images_eV": [0.0, 0.04, 0.12, 0.82, 1.57, 1.96, 2.14, 2.81, 2.4], "images_cell_moment_muB": [1.0, 1.0, 1.0, 1.0, 1.0, 1.0, 1.0, 1.0, 1.0]}, {"minimum_eV": 2.4, "height_A": 0.83, "nearest_neighbours_A": {"Se": [2.45, 2.46, 2.75], "W": [2.66, 2.66, 2.7]}}, {"hop": "climbed", "top_eV": 2.83, "images_height_A": [0.83, 0.0, -0.68, -1.14, -1.47, -2.25, -3.13, -3.81, -3.72], "images_eV": [2.4, 2.83, 2.46, 2.77, 2.09, 1.66, 0.51, 0.05, 0.0], "images_cell_moment_muB": [1.0, 1.0, 1.0, 1.0, 1.0, 1.0, 1.0, 1.0, 1.0], "its_dips_relaxed": [{"minimum_eV": 2.4, "height_A": -0.84, "nearest_neighbours_A": {"Se": [2.45, 2.46, 2.75], "W": [2.66, 2.67, 2.7]}}]}, {"minimum_eV": 0.0, "height_A": -3.72, "nearest_neighbours_A": {"Se": [2.82, 2.83, 2.87]}}]}, "structures": {"about": "Cartesian positions in Å, from r²SCAN+rVV10, of the guest and of 24 of the sheet's atoms about its way.", "cell": [[15.143, 8.743, 0.0], [-15.143, 8.743, 0.0], [0.0, 0.0, 17.0]], "empty": ["W 3.37 1.94 0.00", "W 0.00 1.94 0.00", "Se 1.68 0.97 1.64", "Se 1.68 0.97 -1.64", "Se 0.00 3.89 1.64", "Se 0.00 3.89 -1.64", "W -3.36 -3.89 0.00", "Se -1.68 -4.86 1.64", "Se -1.68 -4.86 -1.64", "W 0.00 -3.89 0.00", "W -1.68 -0.97 0.00", "Se 0.00 -1.94 1.64", "Se 0.00 -1.94 -1.64", "W 1.68 -0.97 0.00", "Se 3.37 -1.94 1.64", "Se 3.37 -1.94 -1.64", "W -5.05 -0.97 0.00", "Se -3.37 -1.94 1.64", "Se -3.37 -1.94 -1.64", "Se -5.05 0.97 1.64", "Se -5.05 0.97 -1.64", "W -3.37 1.94 0.00", "Se -1.68 0.97 1.64", "Se -1.68 0.97 -1.64"], "landing_from_above": ["Au -0.04 -0.03 3.72", "W 3.37 1.95 -0.01", "W 0.00 1.94 0.01", "Se 1.68 0.97 1.65", "Se 1.68 0.97 -1.64", "Se 0.00 3.89 1.65", "Se 0.00 3.88 -1.64", "W -3.36 -3.88 0.00", "Se -1.68 -4.86 1.64", "Se -1.69 -4.86 -1.65", "W 0.00 -3.90 -0.01", "W -1.68 -0.97 0.01", "Se 0.00 -1.94 1.65", "Se 0.00 -1.94 -1.64", "W 1.68 -0.97 0.01", "Se 3.37 -1.94 1.65", "Se 3.36 -1.94 -1.64", "W -5.05 -0.97 0.00", "Se -3.37 -1.94 1.65", "Se -3.36 -1.94 -1.64", "Se -5.05 0.97 1.64", "Se -5.05 0.97 -1.65", "W -3.37 1.95 -0.01", "Se -1.68 0.97 1.65", "Se -1.68 0.97 -1.64"], "top_of_the_path": ["Au -0.56 -0.53 0.00", "W 3.40 1.92 0.00", "W 0.05 2.13 0.00", "Se 1.75 0.95 1.62", "Se 1.75 0.95 -1.62", "Se 0.02 3.98 1.68", "Se 0.02 3.98 -1.68", "W -3.49 -3.96 0.00", "Se -1.66 -4.79 1.61", "Se -1.66 -4.79 -1.61", "W 0.18 -3.97 0.00", "W -3.14 -0.21 0.00", "Se 0.36 -2.17 1.75", "Se 0.36 -2.17 -1.75", "W 2.00 -1.11 0.00", "Se 3.58 -2.04 1.69", "Se 3.58 -2.04 -1.69", "W -5.45 -1.27 0.00", "Se -3.59 -2.03 1.67", "Se -3.59 -2.03 -1.67", "Se -4.99 0.89 1.58", "Se -4.99 0.89 -1.58", "W -3.36 2.36 0.00", "Se -1.75 1.21 1.67", "Se -1.75 1.21 -1.67"]}, "run_times": ["relaxation with r²SCAN+rVV10 in our DFT code (3 atoms): 8 s on 8 vCPUs (AMD EPYC).", "starting structures, relaxed by the learned potential PET-MAD-S 1.6 (81 atoms): 60 s on 4 vCPUs (AMD EPYC).", "r²SCAN+rVV10 relaxations in our DFT code, with searches for lower electronic states, 11 runs (81 to 82 atoms): 193 to 969 s each on 16 vCPUs (AMD EPYC, AMD EPYC 9755, Intel Xeon).", "a search for resting places and paths, by the learned potential PET-MAD-S 1.6 (82 atoms): 630 s on 8 vCPUs (Intel Xeon).", "r²SCAN+rVV10 climbing elastic band in our DFT code, with a search for lower electronic states at its top, 3 runs (82 atoms): 985 to 3,718 s each on 16 vCPUs (AMD EPYC, Intel Xeon).", "single points in our DFT code, with searches for lower electronic states, by r²SCAN+rVV10, rev-vdW-DF2, RPBE, 5 runs (1 to 82 atoms): 32 to 1,152 s each on 16 vCPUs (AMD EPYC, Intel Xeon, Intel Xeon Platinum 8488C).", "HSE06+rVV10 single point in our DFT code, started from r²SCAN+rVV10's, with searches for lower electronic states, 2 runs (82 atoms): 37 to 41 s each on one H100.", "single points in our DFT code, with searches for lower electronic states, by r²SCAN+rVV10 (81 atoms): 1,888 s on 16 vCPUs (Intel Xeon).", "HSE06+rVV10 single point in our DFT code, started from r²SCAN+rVV10's, with searches for lower electronic states, 2 runs (1 to 81 atoms): 14 to 38 s each on one H200.", "r²SCAN+rVV10 relaxation of the solid metal in our DFT code (1 atoms): 7 s on 8 vCPUs (AMD EPYC)."]}